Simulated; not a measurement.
{"formula": "Sr3PtO6", "space_group": "R-3", "property": "magnetic moments under pressure", "method": {"name": "r²SCAN, from cells of slightly less and more volume with the shape and atoms relaxed, at 0 K", "program": "dft", "known_error": "In our tests of r²SCAN on three strongly magnetic metals, the net moment's fall with pressure was within 12% of the measured one in two of them, but three times too small in YFe₂, and in 29 crystals whose d ln m/d ln V was 1 or more, another meta-GGA found no magnetic order in half, and typically differed by a factor of two in the rest."}, "notes": ["The values leave out spin–orbit coupling.", "The remaining notes are on the crystal's structure and ground state.", "Without a U, r²SCAN can turn an insulating oxide or halide with moments into a metal.", "The magnetic orders were compared without spin–orbit coupling, which is strong on Pt, and can change which is lowest.", "r²SCAN can give a metal moments that are too large, or that the real one lacks, and can choose the wrong order."], "caution": "The crystal's structure or ground state is in some doubt; see the notes after the results.", "values": {"log_moment_slope_with_log_volume": 0.01, "hydrostatic_bulk_modulus_GPa": 95.6}, "structure": {"cell": {"a": 9.88, "c": 11.34}, "sites": [["Sr", "18f", 0.0409, 0.2696, 0.2014], ["Pt", "3a", 0, 0, 0], ["Pt", "3b", 0, 0, 0.5], ["O", "18f", 0.0266, 0.175, 0.9006], ["O", "18f", 0.0264, 0.1779, 0.405]], "relaxed_in": "r²SCAN", "starting_structure": "a calculated one from the Alexandria database"}, "ground_state": {"method": "r²SCAN", "program": "dft", "energy_above_hull_meV_per_atom": 63, "magnetic_order": "ferromagnetic"}, "notes_on_the_results": {"notes": ["With 2% less and more volume (steps of 0.02 in ln V), and the shape and atoms relaxed, in the same magnetic order, the pressure changes by +1.99 and −1.84 GPa, which is a bulk modulus of 95.6 GPa. Each 1% of volume changes a by 0.23% and c by 0.54%.", "The integral of the spin density's size, which is 0.21 μB per atom, changes by −0.03% when squeezed and by +0.03% when stretched, so d ln m/d ln V is 0.01. The net moment doesn't change.", "The remaining notes are on the crystal's structure and ground state.", "Spin–orbit coupling takes the ground state's density of states at the Fermi level from 0.61 to 0.30 per eV per atom. So large a change may come from a sharp peak, and is then unreliable.", "By the formula's charges, its Pt has four 5d electrons, and in an octahedron spin–orbit coupling usually leaves such an ion with no moment (J = 0). So the real crystal may well have no moments on Pt, and no order of them. In our tests K₂OsBr₆ and Ba₂YIrO₆ kept their moments even with the coupling, though both are really non-magnetic (Warzanowski et al., doi:10.1103/PhysRevB.108.125120, 2023; and Hammerath et al., arXiv:1707.06027, 2017)."]}, "run_times": {"this_property": ["r²SCAN relaxation in a fixed cell, 7 runs (20 atoms, 275 k-points, spin-polarised): from 28 s (1 step) to 66 s (4 steps) on 16 vCPUs (AMD EPYC), summing to 5.2 min."]}}